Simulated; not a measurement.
{"formula": "Nb2F5", "space_group": "Im-3m", "property": "magnetic ground state among collinear orders", "method": {"name": "r²SCAN", "program": "dft", "known_error": "On insulators without a U in our tests, it told rightly whether a magnet has a net moment or is an antiferromagnet in 124 of 135, missed measured ordered moments by 0.4 μB on average, and gave an order to 9 of 22 that really have none. Its competing phases and elements may have used one too. Put on one zero, their energies agreed within 0.13 meV per atom in nine of ten, but about one magnetic run in fifty ended in another state."}, "notes": ["The moments are spins alone, and a site's is that within a sphere whose radius is about 0.4 of its atom's shortest bond."], "caution": "Some of these results are doubtful; see the notes after them.", "structure": {"cell": {"a": 8.202}, "sites": [["Nb", "12e", 0.2404, 0, 0], ["F", "6b", 0, 0.5, 0.5], ["F", "24h", 0, 0.2514, 0.2514]], "relaxed_in": "r²SCAN", "starting_structure": "a measured one from the Crystallography Open Database"}, "values": {"magnetic_order": "ferromagnetic", "kind_of_order_is_decided_in_this_method": false, "net_moment_μB_per_formula_unit": 0.33, "magnetisation_T": 0.042, "site_moments_μB": {"Nb": 0.06}, "list_of_orders": [{"order": "parallel spins", "energy_meV_per_magnetic_atom": 0}, {"order": "no moments", "energy_meV_per_magnetic_atom": 14.0}]}, "ground_state": {"method": "r²SCAN", "program": "dft", "energy_above_hull_meV_per_atom": 0}, "notes_on_the_results": {"notes": ["No state with opposed spins was obtained to compare with parallel ones, so the kind of order isn't decided.", "By their coarse meshes of k-points, the list's energies can be several meV off.", "The pairs that F bridges at over 140° are Nb–F–Nb at 4.26 Å (180°).", "This is the lowest state found from three collinear starts. The list's distances and energies, per Nb, are from rougher runs with fewer k-points, on the structure relaxed from parallel spins. With the full k-points, and relaxed only where that promised a gain, the best other state lies 14.0 meV per Nb higher. In the list, the state at +14.0 is a metal.", "In r²SCAN, a gap as narrow as this crystal's is often half the real one, or less."]}}